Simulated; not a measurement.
{"formula": "AgGaTe2", "space_group": "I-42d", "property": "point defect", "of": {"defect": "interstitial Ag"}, "method": {"name": "HSE06 supercell at one k-point, with the atoms relaxed from where r²SCAN+rVV10 left them after a search in PBEsol, and corrected for its size, with r²SCAN+rVV10's changes of energy in a larger supercell of 96 atoms", "program": "VASP 6.6.1, with our DFT code for the band gap and the permittivities, and pydefect 0.10.1 for the correction", "known_error": "This sort of defect wasn't checked systematically, but donors' levels deeper than 0.1 eV were 0.3 eV from measured ones on average, and anion vacancies' 0.5 eV; those tests had no larger supercell and no relaxation in the hybrid."}, "notes": ["Charges from +3 to −1 were calculated, in a supercell of 48 atoms whose images lie 11.7 Å apart. There, at one mean-value k-point, away from Γ, VASP relaxed 16 defect structures with PBEsol, and then, with r²SCAN+rVV10, the best at each charge that the defect held. A relaxation stops, often at its first step in the second functional, once it is predicted to gain under 4 meV more in the first or 8 meV in the second, and that gain is counted. One that runs out of steps may have up to 50 meV left. The size correction (after Kumagai and Oba) uses a static permittivity of 11.9 to 12.3 by axis.", "Where Ag has a partly filled d or f shell, its levels are less sure, since its starting structures and spins come from semilocal functionals, and a hybrid too can misplace such a shell.", "Only its likeliest places were calculated, so a lower one may have been missed. Only the nearest neighbours are listed, so longer bonds may be left out.", "A shallow level's depth isn't the hybrid's own, since the model takes its mass and permittivity from the study in r²SCAN.", "The remaining notes are on the crystal's structure and ground state.", "r²SCAN+rVV10 puts Cu's and Ag's filled d levels too high, so such a compound's gap is typically 0.6 to 1.1 eV too narrow, and can close.", "With spin–orbit coupling a gap in r²SCAN+rVV10 is usually too narrow, so it needn't be nearer the real one than the gap without."], "caution": "The crystal's structure or ground state is in some doubt; see the notes after the results.", "structure": {"cell": {"a": 6.327, "c": 12.049}, "sites": [["Ag", "4a", 0, 0, 0], ["Ga", "4b", 0, 0, 0.5], ["Te", "8d", 0.2685, 0.25, 0.125]], "relaxed_in": "r²SCAN+rVV10", "starting_structure": "a measured one from the Crystallography Open Database"}, "values": {"host_band_gap_eV": 1.27, "stable_charges": [1, 0], "transition_levels": [{"charges": "+1/0", "above_valence_band_eV": 1.27, "below_conduction_band_eV": 0.0, "kind": "shallow donor"}]}, "ground_state": {"method": "r²SCAN+rVV10", "program": "our DFT code", "energy_above_hull_meV_per_atom": 0, "magnetic_order": "none"}, "notes_on_the_results": {"notes": ["VASP then relaxed the perfect cell and three of the defect's structures in HSE06, on the same lattice but without dispersion forces. The perfect cell's atoms moved by up to 0.02 Å, which gained 0.02 eV, and the defect's structures were given the same moves beforehand. The valence-band top is the perfect cell's highest level, moved by r²SCAN's step from its k-point to the true top. The gap of 1.27 eV is HSE06's by our DFT code on r²SCAN's structure, plus the 0.03 eV by which relaxing widened it at the cell's k-point. These values leave out spin–orbit coupling, which narrows the ground state's gap by 0.18 eV.", "With r²SCAN+rVV10, VASP also relaxed the states that are stable or nearly so in a larger supercell, of 96 atoms whose images lie 14.7 Å apart, and corrected them likewise. That changed their energies by −0.02 eV at +1. HSE06 wasn't run in that cell, and its energies at those charges are given the same changes.", "As the Fermi level rises through the gap, the defect's charge goes from +1 to 0. (+1/0) is shallow: no deeper state of its electron was found, and a hydrogen-like model with a calculated band mass of 0.1 free-electron masses binds it by under 0.01 eV. No negative state was found to be stable in the gap (though the crossing (+1/−1) lies only 0.30 eV inside the conduction band).", "Counting from the valence-band top, the study from r²SCAN+rVV10's energies, in HSE06's gap of 1.24 eV on r²SCAN's structure, has (+1/0) shallow, under 0.01 eV from the conduction-band bottom by a hydrogen-like model.", "At a charge of +1, it has 2 Ag at 2.78 Å, 2 Ga at 2.86 to 2.90 Å and 6 Te at 3.01 to 3.22 Å.", "At a charge of −1 it can rearrange, but the best such structure that was found misses being stable by 0.61 eV where it comes nearest: it has 2 Ga at 2.61 to 3.08 Å, 2 Ag at 2.74 to 2.82 Å and 3 Te at 2.90 to 2.95 Å, and one Te atom has moved 0.7 Å away from it.", "The defect's own relaxation in HSE06 gained 0.02 eV at +1, 0.07 eV at 0 and 0.04 eV at −1.", "The remaining notes are on the crystal's structure and ground state.", "Learned potentials relaxed some other structures of this formula and put them higher, and DFT didn't calculate them, so one may still be lower."]}, "run_times": {"this_property": ["Our DFT code, r²SCAN single point, 2 runs (8 atoms): 6 s (36 k-points) and 11 s (147 k-points) on 4 vCPUs (AMD EPYC).", "Our DFT code, r²SCAN single point with band energies, 3 runs (8 atoms): from 11 s (5×5×5 k-mesh, bands at 3 k-points) to 21 s (5×5×5 k-mesh, bands at 61 k-points) on 4 vCPUs, summing to 43 s.", "Our DFT code, HSE06 single point with band energies (8 atoms, 75 k-points, bands at 1 k-point): 46 s on 16 vCPUs (Intel Xeon 6975P-C).", "Our DFT code, HSE06 single point (8 atoms, 75 k-points): 53 s on 16 vCPUs (Intel Xeon).", "Our DFT code, r²SCAN DFPT Γ-point phonons, permittivity and Born charges with their ground state (8 atoms, 147 k-points, further k-points of its own for the field's response): 2.3 min on 16 vCPUs (AMD EPYC).", "pydefect, finite-size charge corrections, 21 runs: 2 to 3 s each on 4 vCPUs, summing to 48 s.", "Its runs, timed or not, include those on the perfect crystal, and the semilocal search for the defect's structures."]}}